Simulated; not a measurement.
{"formula": "MgCdO2", "space_group": "R-3m", "property": "pair of antisites", "of": {"defect": "Cd and Mg on each other's sites", "charge": 0}, "method": {"name": "r²SCAN supercell, relaxed in a fixed cell", "program": "dft", "known_error": "It wasn't checked against measurement; in our tests larger cells changed it by up to 0.52 eV, and may change it by more where the two atoms aren't neighbours or leave their sites."}, "notes": ["Two nearby atoms of unlike elements, from among Cd and Mg, were exchanged in a supercell of 100 atoms that repeats every 10.5 Å, and all atoms were relaxed in the fixed cell.", "Only the neutral defect was calculated, though in a crystal with a gap a charged one may cost less.", "The remaining notes are on the crystal's structure and ground state.", "The gap of an oxide of Zn, Cd, In or tetravalent Sn in r²SCAN is often half the real one."], "values": {"energy_to_exchange_two_nearby_atoms_eV": 0.44}, "structure": {"cell": {"a": 3.139, "c": 15.717}, "sites": [["Mg", "3a", 0, 0, 0], ["Cd", "3b", 0, 0, 0.5], ["O", "6c", 0, 0, 0.2604]], "relaxed_in": "r²SCAN", "starting_structure": "a calculated one from the Open Quantum Materials Database"}, "ground_state": {"method": "r²SCAN", "program": "dft", "energy_above_hull_meV_per_atom": 59, "magnetic_order": "none"}, "notes_on_the_results": {"notes": ["The pair is Cd–Mg (3.19 Å), whose exchange takes 0.44 eV.", "The mean distance to the atoms that were nearest to each site goes from 2.34 to 2.20 Å with Mg on Cd's site (6 O) and from 2.14 to 2.27 Å with Cd on Mg's site (6 O).", "The crystal's gap in r²SCAN is 2.06 eV, and the swap leaves no level deep in it, and no free electrons or holes. Its filled levels lie up to about 0.2 eV above the valence band.", "A learned potential (PET-OMat) gave DFT its first guess, and found no other low minimum by pushing the atoms around this pair, leaving aside any in which it goes back."]}, "run_times": {"this_property": ["The learned potential PET-OMat, relaxations of a supercell with an antisite pair (100 atoms, 1 defect position): 37 s on 16 vCPUs (AMD EPYC).", "r²SCAN relaxation in a fixed cell, 2 runs (100 atoms, 2×2×2 k-mesh, 4 steps): 23 to 73 s each on 16 vCPUs.", "r²SCAN single point, 3 runs (100 atoms): from 50 s to 66 s (both of those: 2×2×2 k-mesh, spin-polarised) on 16 vCPUs (Intel Xeon), summing to 3.0 min.", "r²SCAN single point, 2 runs (4 atoms): 2 s (200 k-points) and 5 s (675 k-points) on 4 vCPUs (Intel Xeon).", "Together these used 83 vCPU-minutes.", "Its runs, timed or not, include those on the perfect crystal."]}}